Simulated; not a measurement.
{"formula": "CdGeBi2", "space_group": "I-42d", "property": "orbital make-up of the electronic states", "method": {"name": "r²SCAN+rVV10, with Löwdin's projections of the states", "program": "our DFT code", "known_error": "In our tests on 61 crystals, our DFT code and VASP agreed within 0.05 eV on a centre and 1 point on a share nine times in ten, but another choice of orbitals often changes a share by 10 to 60% of itself, and typically moves a centre by 0.1 eV, or by 0.3 for an early metal's d and 0.7 for a metal's p."}, "notes": ["Our DFT code projects the states on free atoms' orbitals, made orthogonal by Löwdin's method, and our own script averages over energy, so counts and shares are approximate.", "A shell's centre is the mean energy of the middle 80% of its filled states, over all its element's atoms, and its marks are the means around their 10% and 90% points. Its count includes its share of the bonds, so a formally empty shell has one too.", "In our tests against measurement (in arXiv:1505.05245 and arXiv:2007.11150), r²SCAN put the d states of Zn and Cd 1.6 to 3.2 eV too high.", "Energies are from the Fermi level, and states are counted down to −17 eV. A shell may have gaps between its marks, so its centre is a mean and needn't be a level. Weight in a distant band can pull a mark far out, and the centre too.", "Densities of states are of both spins, and are converged to about 5%, except beside narrow peaks and in dips. Those at the Fermi level are averaged over about 0.1 eV, so beside a steep edge they take in its tail.", "The rest of the states lies in shells that aren't named, such as most elements' outer s, or in no orbital, as between the atoms. Most metals' empty p shells aren't projected on, so their neighbours' counts and shares take in part of that weight.", "These states are calculated without spin–orbit coupling, which would split Bi 6p."], "structure": {"cell": {"a": 6.588, "c": 12.605}, "sites": [["Cd", "4a", 0, 0, 0], ["Ge", "4b", 0, 0, 0.5], ["Bi", "8d", 0.2674, 0.25, 0.125]], "relaxed_in": "r²SCAN+rVV10", "starting_structure": "a calculated one from the Alexandria database"}, "values": {"filled_shells": {"Cd 4d": {"electrons_per_atom": 10.0, "centre_eV": -9.1, "lower_mark_eV": -9.2, "upper_mark_eV": -8.9}, "Ge 4s": {"electrons_per_atom": 1.5, "centre_eV": -8.84, "lower_mark_eV": -12.4, "upper_mark_eV": -6.2}, "Ge 4p": {"electrons_per_atom": 2.6, "centre_eV": null, "lower_mark_eV": null, "upper_mark_eV": -1.4}, "Bi 6s": {"electrons_per_atom": 1.8, "centre_eV": -11.13, "lower_mark_eV": -12.4, "upper_mark_eV": -6.3}, "Bi 6p": {"electrons_per_atom": 3.6, "centre_eV": -2.55, "lower_mark_eV": -6.3, "upper_mark_eV": -0.8}}, "states_at_the_fermi_level_per_eV_per_atom": 0.066, "mean_states_per_eV_per_atom_in_ranges_from_the_fermi_level": {"−1.5 to 0 eV": 0.42, "−0.3 to 0 eV": 0.094, "0 to 0.3 eV": 0.062, "0 to 1.5 eV": 0.35}, "shares_at_the_fermi_level_percent": {"Bi 6p": 68, "Ge 4p": 10, "Ge 4s": 7, "Bi 6s": 3, "Cd 4d": 1, "the rest": 10}, "states_at_the_fermi_level_per_eV_per_atom_of_its_element": {"Cd 4d": 0.003, "Ge 4s": 0.017, "Ge 4p": 0.027, "Bi 6s": 0.004, "Bi 6p": 0.09}}, "ground_state": {"method": "r²SCAN+rVV10", "program": "our DFT code", "energy_above_hull_meV_per_atom": 167, "magnetic_order": "none"}, "notes_on_the_results": {"notes": ["Part of Ge 4p lies far down, among the s bands, which pull its lower mark down to −10.4 eV, and can pull its centre too, which comes out at −3.54 eV, so neither is given as a value.", "Within 1.5 eV of the Fermi level the density of states, per eV and atom and averaged over about 0.1 eV, is highest (0.68) at +1.00 eV. Within 1.5 eV of the Fermi level it is lowest (0.039) at +0.05 eV.", "The remaining notes are on the crystal's structure and ground state.", "Spin–orbit coupling takes the ground state's density of states at the Fermi level from 0.07 to 0.15 per eV per atom."]}, "run_times": {"this_property": ["Our DFT code, r²SCAN+rVV10 single point with density of states (8 atoms, 6×6×6 k-mesh, 11×11×11 k-mesh for the density of states): 28 s on 16 vCPUs (AMD EPYC)."]}}